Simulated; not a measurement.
{"material": "amorphous Al₀.₅Ga₀.₅O₁.₂₉N₀.₁₄ on Si", "family": "amorphous insulators on silicon, germanium and other cubic channels", "design": {"channel": "Si", "host": "Ga", "guest": "Al", "share": 0.5, "nitrogen": 0.1}, "what": "one cell of amorphous Al₀.₅Ga₀.₅O₁.₂₉N₀.₁₄", "formula": "Al26Ga26N8O66", "method": "Quenched from the melt with the learned potential PET-MAD, which also gave the vibrations, and relaxed with its cell in r²SCAN (our DFT code). The gap with vibrations is from one snapshot, so its difference from the gap at rest is noisy. A gap is at Γ. It passes over one filled level for every 20 anions, and up to as many empty ones that are spread over fewer than ten atoms. The optical permittivity is from r²SCAN in VASP.", "check_against_measurements": {"summary": "This method failed its check, against internal photoemission from one group on 12 channels and photoemission from seven groups on silicon. Between channels, a change in the insulator's conduction edge over the channel's valence edge was 0.68 eV off (root mean square), where 0.5 was allowed and predicting no change gives 0.70. A change of insulator was 0.69 eV off for electrons, against 0.64, and 0.87 for holes, against 0.92. Without silica, both were about twice as far off as predicting no change. Against internal photoemission, the conduction edges of insulators other than silica lay 0.5 eV too low on silicon, on average, and 0.5 eV too high on germanium. Barriers for holes were 0.7 eV too high on average, and Al₂O₃'s and HfO₂'s on silicon 0.9 to 2.3 eV too high. Nine of the alloy channels weren't compared, SiGe among them. The channel's gap, which the barrier for electrons subtracts, is unchecked, as are the density, the permittivity and the bonds.", "properties": {}}, "caveats": ["By our own rule, a cell is partly crystallised if its cations' strongest Bragg peak is over half a perfect crystal's. Glassy ones have 0.15 to 0.4 of it, and some lie between.", "The hybrid's gaps of these glasses can miss those of real films by about 2 eV either way. Silica's is 9.9 eV against a measured 8.9 (Afanas'ev and Stesmans, 2000)."], "quench_ps": 14.4, "partly_crystallised": false, "density_g_cm3": 4.094, "optical_permittivity_zz": 3.199, "gap_ev": {"r2scan": 3.25, "hse06": 4.301, "dielectric_dependent_pbe0": 5.632, "dielectric_dependent_pbe0_with_vibrations": 5.376}, "cations": {"Al": {"anions_around": 4.385, "median_bond_angstrom": 1.805}, "Ga": {"anions_around": 4.385, "median_bond_angstrom": 1.902}}, "largest_force_left_ev_angstrom": 0.023, "structure_from_learned_potential": {"lattice_angstrom": [[11.447, 0.0, 0.0], [0.0, 11.447, 0.0], [0.0, 0.0, 11.447]], "sites_fractional": [["Al", 0.247, 0.782, 0.1234], ["Ga", 0.6182, 0.063, 0.3226], ["Ga", 0.2646, 0.964, 0.6909], ["O", 0.7701, 0.8614, 0.9118], ["O", 0.1176, 0.3556, 0.2582], ["O", 0.7557, 0.0306, 0.2326], ["Al", 0.9911, 0.967, 0.631], ["O", 0.1425, 0.9429, 0.5722], ["N", 0.4103, 0.8718, 0.6902], ["O", 0.8405, 0.4416, 0.9365], ["Ga", 0.2148, 0.4804, 0.7034], ["Ga", 0.4845, 0.9185, 0.122], ["O", 0.7647, 0.8135, 0.3288], ["N", 0.7761, 0.5892, 0.7746], ["Ga", 0.3245, 0.7226, 0.7112], ["Ga", 0.8538, 0.2688, 0.4272], ["Al", 0.5326, 0.1942, 0.5297], ["O", 0.2835, 0.9841, 0.3848], ["Ga", 0.8846, 0.8153, 0.4398], ["O", 0.593, 0.0353, 0.8509], ["Ga", 0.6732, 0.3186, 0.194], ["Ga", 0.2799, 0.0359, 0.0122], ["O", 0.5232, 0.8159, 0.4551], ["Al", 0.6573, 0.7288, 0.0178], ["O", 0.435, 0.8533, 0.9725], ["O", 0.2768, 0.7673, 0.4148], ["O", 0.8863, 0.9599, 0.5121], ["O", 0.5901, 0.4667, 0.7833], ["Ga", 0.0526, 0.6482, 0.3094], ["O", 0.2072, 0.824, 0.7845], ["O", 0.5821, 0.1972, 0.2513], ["Al", 0.2842, 0.1461, 0.3677], ["O", 0.3805, 0.4744, 0.9768], ["Ga", 0.8791, 0.1917, 0.7324], ["O", 0.5561, 0.3369, 0.4682], ["Ga", 0.0791, 0.6944, 0.5864], ["O", 0.9955, 0.8144, 0.6851], ["N", 0.4669, 0.2683, 0.8998], ["O", 0.3351, 0.3713, 0.7244], ["O", 0.5377, 0.6433, 0.0851], ["O", 0.1181, 0.7606, 0.2064], ["Al", 0.9712, 0.4211, 0.6027], ["Ga", 0.3639, 0.2089, 0.7726], ["O", 0.7537, 0.3536, 0.3329], ["O", 0.7688, 0.4621, 0.5624], ["Ga", 0.5126, 0.5567, 0.2221], ["Al", 0.8596, 0.1298, 0.1832], ["Al", 0.2817, 0.6143, 0.4274], ["O", 0.9267, 0.1766, 0.3128], ["Al", 0.6134, 0.6199, 0.7667], ["Al", 0.8637, 0.5933, 0.9083], ["Ga", 0.7201, 0.9463, 0.7949], ["O", 0.7917, 0.2461, 0.1054], ["O", 0.186, 0.1372, 0.2321], ["O", 0.9075, 0.3533, 0.7225], ["O", 0.1817, 0.9183, 0.0767], ["O", 0.6403, 0.0874, 0.4799], ["O", 0.005, 0.9233, 0.913], ["Al", 0.2356, 0.5393, 0.977], ["O", 0.7249, 0.2538, 0.8018], ["O", 0.7996, 0.6741, 0.0231], ["Al", 0.264, 0.4316, 0.2334], ["Al", 0.7658, 0.8821, 0.1945], ["O", 0.1603, 0.5126, 0.8489], ["O", 0.9775, 0.5731, 0.6195], ["O", 0.8342, 0.0302, 0.7173], ["Al", 0.5435, 0.8284, 0.607], ["Al", 0.0511, 0.9098, 0.1721], ["O", 0.2713, 0.1315, 0.6645], ["Al", 0.0612, 0.8066, 0.8256], ["Al", 0.0411, 0.4504, 0.1623], ["N", 0.1454, 0.1969, 0.444], ["O", 0.6626, 0.9223, 0.6423], ["O", 0.3269, 0.0398, 0.8497], ["O", 0.511, 0.1856, 0.6813], ["Ga", 0.1389, 0.1971, 0.6035], ["O", 0.2774, 0.6854, 0.0086], ["Ga", 0.3996, 0.8707, 0.3538], ["O", 0.6437, 0.853, 0.1082], ["Al", 0.0667, 0.1152, 0.331], ["Al", 0.1578, 0.2408, 0.1196], ["N", 0.6102, 0.5783, 0.3511], ["Ga", 0.8925, 0.3018, 0.9842], ["Ga", 0.6679, 0.4541, 0.4371], ["O", 0.9707, 0.374, 0.4568], ["O", 0.4134, 0.0595, 0.0883], ["Al", 0.4275, 0.3386, 0.0453], ["O", 0.9277, 0.1723, 0.8974], ["Al", 0.1627, 0.8837, 0.4224], ["Al", 0.0214, 0.0697, 0.9639], ["O", 0.1581, 0.1433, 0.9911], ["Al", 0.587, 0.1909, 0.8203], ["N", 0.0381, 0.7558, 0.437], ["Al", 0.8924, 0.8087, 0.9831], ["O", 0.7786, 0.7215, 0.5189], ["O", 0.5751, 0.6835, 0.6367], ["O", 0.2932, 0.3169, 0.1155], ["O", 0.0574, 0.9605, 0.3216], ["Ga", 0.4354, 0.6851, 0.9575], ["O", 0.5871, 0.715, 0.8828], ["O", 0.3156, 0.3288, 0.3437], ["Ga", 0.8151, 0.6088, 0.6207], ["O", 0.9826, 0.7001, 0.9072], ["O", 0.9576, 0.5549, 0.2272], ["O", 0.3555, 0.5553, 0.2915], ["O", 0.0261, 0.1149, 0.6817], ["Ga", 0.4577, 0.94, 0.8407], ["O", 0.3758, 0.8137, 0.1988], ["O", 0.4276, 0.1585, 0.424], ["O", 0.5232, 0.9503, 0.2791], ["Al", 0.123, 0.362, 0.4154], ["O", 0.0264, 0.3266, 0.0698], ["O", 0.1573, 0.527, 0.3914], ["Al", 0.7599, 0.0368, 0.5699], ["O", 0.1764, 0.5118, 0.1176], ["Ga", 0.6501, 0.7198, 0.4104], ["O", 0.9785, 0.0608, 0.1144], ["N", 0.2377, 0.6226, 0.6041], ["Ga", 0.4424, 0.4331, 0.8286], ["O", 0.3985, 0.6163, 0.8077], ["Ga", 0.7557, 0.4163, 0.7774], ["Ga", 0.4738, 0.3013, 0.3261], ["O", 0.9064, 0.8539, 0.1315], ["O", 0.1258, 0.3719, 0.6095], ["N", 0.524, 0.3932, 0.1738], ["O", 0.8209, 0.1872, 0.5613]]}, "structure_after_r2scan": {"lattice_angstrom": [[11.443, 0.14, 0.022], [0.14, 11.432, -0.112], [0.022, -0.112, 11.422]], "sites_fractional": [["Al", 0.2485, 0.7829, 0.1249], ["Ga", 0.6152, 0.0645, 0.322], ["Ga", 0.2649, 0.9626, 0.6914], ["O", 0.773, 0.8653, 0.9086], ["O", 0.1132, 0.3539, 0.2553], ["O", 0.7541, 0.0322, 0.2324], ["Al", 0.9901, 0.967, 0.6308], ["O", 0.1428, 0.9413, 0.5729], ["N", 0.4119, 0.8697, 0.69], ["O", 0.8394, 0.4423, 0.9343], ["Ga", 0.2225, 0.4805, 0.7022], ["Ga", 0.4836, 0.9189, 0.1243], ["O", 0.7665, 0.814, 0.3267], ["N", 0.7783, 0.5885, 0.7715], ["Ga", 0.3275, 0.7212, 0.7087], ["Ga", 0.8555, 0.2753, 0.4327], ["Al", 0.5269, 0.1987, 0.5285], ["O", 0.2857, 0.9748, 0.3882], ["Ga", 0.8851, 0.8142, 0.4398], ["O", 0.5929, 0.0347, 0.8482], ["Ga", 0.6661, 0.316, 0.1993], ["Ga", 0.2797, 0.0353, 0.0149], ["O", 0.5279, 0.8132, 0.4541], ["Al", 0.6562, 0.7243, 0.0198], ["O", 0.4316, 0.8552, 0.973], ["O", 0.2791, 0.7644, 0.4165], ["O", 0.8865, 0.9599, 0.5101], ["O", 0.5927, 0.4678, 0.7873], ["Ga", 0.0531, 0.6507, 0.3054], ["O", 0.2083, 0.823, 0.7828], ["O", 0.5737, 0.1983, 0.2545], ["Al", 0.2818, 0.1271, 0.369], ["O", 0.3767, 0.4723, 0.9784], ["Ga", 0.8803, 0.1916, 0.7325], ["O", 0.5449, 0.3416, 0.4689], ["Ga", 0.0789, 0.6922, 0.5846], ["O", 0.9962, 0.8149, 0.6843], ["N", 0.469, 0.2677, 0.9024], ["O", 0.3412, 0.3698, 0.7261], ["O", 0.5381, 0.6405, 0.0823], ["O", 0.1186, 0.7613, 0.2045], ["Al", 0.9848, 0.4183, 0.6055], ["Ga", 0.3656, 0.2073, 0.7747], ["O", 0.749, 0.3505, 0.3366], ["O", 0.761, 0.459, 0.5616], ["Ga", 0.5108, 0.5581, 0.22], ["Al", 0.8569, 0.1314, 0.1858], ["Al", 0.2818, 0.6122, 0.4258], ["O", 0.9248, 0.1775, 0.315], ["Al", 0.6152, 0.6198, 0.7667], ["Al", 0.8661, 0.5928, 0.9044], ["Ga", 0.7229, 0.9457, 0.7906], ["O", 0.7875, 0.2467, 0.1071], ["O", 0.1899, 0.1356, 0.2332], ["O", 0.9111, 0.3526, 0.7187], ["O", 0.1833, 0.919, 0.0791], ["O", 0.6366, 0.09, 0.4801], ["O", 0.0074, 0.9243, 0.9145], ["Al", 0.2328, 0.5404, 0.9776], ["O", 0.7261, 0.2536, 0.7998], ["O", 0.8014, 0.6759, 0.0205], ["Al", 0.2556, 0.4449, 0.2377], ["Al", 0.7658, 0.8828, 0.1935], ["O", 0.1618, 0.515, 0.8464], ["O", 0.9797, 0.571, 0.6158], ["O", 0.8353, 0.0303, 0.7145], ["Al", 0.5473, 0.8273, 0.606], ["Al", 0.0504, 0.91, 0.1711], ["O", 0.2738, 0.1289, 0.6652], ["Al", 0.0624, 0.8066, 0.8246], ["Al", 0.0344, 0.4516, 0.1629], ["N", 0.1472, 0.19, 0.4434], ["O", 0.6649, 0.9224, 0.638], ["O", 0.3274, 0.041, 0.8522], ["O", 0.5118, 0.1859, 0.6807], ["Ga", 0.141, 0.193, 0.603], ["O", 0.2778, 0.6846, 0.0095], ["Ga", 0.4035, 0.8619, 0.3554], ["O", 0.6434, 0.8515, 0.1086], ["Al", 0.0653, 0.1148, 0.3284], ["Al", 0.1582, 0.2446, 0.1256], ["N", 0.6105, 0.5777, 0.3472], ["Ga", 0.8877, 0.3024, 0.9866], ["Ga", 0.6591, 0.4538, 0.4385], ["O", 0.9797, 0.3715, 0.459], ["O", 0.4116, 0.0606, 0.093], ["Al", 0.425, 0.3383, 0.0487], ["O", 0.9268, 0.1718, 0.8987], ["Al", 0.1622, 0.8797, 0.4232], ["Al", 0.0224, 0.0711, 0.9668], ["O", 0.1574, 0.1448, 0.9957], ["Al", 0.5892, 0.1902, 0.8191], ["N", 0.0399, 0.7562, 0.4366], ["Al", 0.8924, 0.8096, 0.981], ["O", 0.7826, 0.7165, 0.5141], ["O", 0.579, 0.6824, 0.6365], ["O", 0.2936, 0.3196, 0.125], ["O", 0.0606, 0.9604, 0.3211], ["Ga", 0.435, 0.6869, 0.9561], ["O", 0.5883, 0.7168, 0.8836], ["O", 0.303, 0.356, 0.3612], ["Ga", 0.8149, 0.6035, 0.6164], ["O", 0.9837, 0.7001, 0.9031], ["O", 0.9517, 0.5601, 0.2283], ["O", 0.3551, 0.5637, 0.2854], ["O", 0.0276, 0.1144, 0.6816], ["Ga", 0.4593, 0.9394, 0.8412], ["O", 0.3786, 0.8113, 0.1986], ["O", 0.4185, 0.1661, 0.4221], ["O", 0.5208, 0.9511, 0.282], ["Al", 0.1371, 0.3549, 0.4124], ["O", 0.0225, 0.3279, 0.069], ["O", 0.1582, 0.5315, 0.3771], ["Al", 0.7592, 0.0399, 0.5676], ["O", 0.1686, 0.5139, 0.1166], ["Ga", 0.6566, 0.7176, 0.4046], ["O", 0.9787, 0.062, 0.1174], ["N", 0.2402, 0.6193, 0.6008], ["Ga", 0.4466, 0.4304, 0.8323], ["O", 0.4012, 0.6158, 0.807], ["Ga", 0.7576, 0.4163, 0.7745], ["Ga", 0.4589, 0.3069, 0.3278], ["O", 0.9069, 0.8551, 0.13], ["O", 0.1364, 0.3691, 0.6094], ["N", 0.5184, 0.3932, 0.1774], ["O", 0.8203, 0.188, 0.5613]]}, "run_times": ["r²SCAN and HSE06 on the channel's crystal in our DFT code (8 atoms): 26 s on 16 vCPUs (Intel Xeon).", "melt, quench and vibrations of the glass with PET-MAD, 6 runs (126 atoms): 3,796 to 3,954 s each on 4 vCPUs (AMD EPYC).", "r²SCAN relaxation of the glass in our DFT code, 6 runs (126 atoms): 141 to 302 s each on 16 vCPUs (AMD EPYC).", "levels of the glass in our DFT code, once with HSE06 and twice with dielectric-dependent PBE0, 6 runs (126 atoms): 407 to 602 s each on 16 vCPUs (AMD EPYC).", "melt and quench of the insulator on the channel with PET-MAD, 10 runs (244 atoms): 1,131 to 1,887 s each on 16 vCPUs (AMD EPYC, Intel Xeon).", "r²SCAN relaxation of the stack in our DFT code, 10 runs (244 atoms): 132 to 351 s each on 16 vCPUs (AMD EPYC, Intel Xeon)."]}